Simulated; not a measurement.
{"formula": "ThPuS4", "space_group": "P4/mmm", "property": "electric field gradients and quadrupole couplings", "method": {"name": "r²SCAN", "program": "dft", "known_error": "In our tests on 74 crystals, none a known magnet or with a U, 83 quadrupole couplings lay typically 10% from the measured ones, but small ones can be far off, and in four salts with nearly degenerate d orbitals Fe's Mössbauer splittings were mostly 1.6 to 3 times too large."}, "notes": ["The gradients are for atoms at rest. Vzz is the tensor's principal value of largest size. A coupling is the size of eQVzz/h, for the isotope's tabulated quadrupole moment Q (Stone, IAEA, INDC(NDS)-0833, 2021).", "Spin–orbit coupling is left out, which can move the gradients at and beside Th and Pu. In our tests it moved some heavy elements' by next to nothing, and Bi's in Bi₂Se₃ by over half.", "We haven't compared a gradient at Th with measurement, so the known error doesn't cover it.", "The remaining notes are on the crystal's structure and ground state.", "A partly filled 5f shell has several states in r²SCAN, and a calculation can end in one that is up to 0.1 eV per atom above the lowest, with another gap and another ranking of the magnetic orders.", "r²SCAN puts the filled 5f levels of plutonium too high and the empty ones too low, so the real gap may be much wider than r²SCAN's.", "r²SCAN can choose the wrong magnetic order, or give one to a crystal that really has none."], "caution": "The crystal's structure or ground state is in some doubt; see the notes after the results.", "values": {"sites": {"Th": {"Vzz_1e21_V_per_m2": 3.67, "asymmetry": 0.59, "isotope": "229Th", "quadrupole_coupling_size_MHz": 276, "highest_NQR_line_MHz": 78.0}, "Pu": {"Vzz_1e21_V_per_m2": null}, "S": {"Vzz_1e21_V_per_m2": -2.28, "asymmetry": 0.36, "Vzz_axis": "at right angles to c", "isotope": "33S", "quadrupole_coupling_size_MHz": 3.82, "highest_NQR_line_MHz": 1.95}}}, "structure": {"cell": {"a": 4.675, "c": 6.543}, "sites": [["Th", "1a", 0, 0, 0], ["Pu", "1d", 0.5, 0.5, 0.5], ["S", "4i", 0, 0.5, 0.2568]], "relaxed_in": "r²SCAN", "starting_structure": "a calculated one from the Alexandria database"}, "ground_state": {"method": "r²SCAN", "program": "dft", "energy_above_hull_meV_per_atom": 28, "magnetic_order": "antiferromagnetic"}, "notes_on_the_results": {"notes": ["In 10²¹ V/m², Vzz comes out as −8.73 (asymmetry 0.72) at Pu. That isn't given as a value, since the f shell may be partly filled, and this calculation can't be relied on for which of its orbitals are filled.", "By Löwdin's projections, S's p orbital along the axis of Vzz holds 1.55 electrons, and the two across it 1.51 each on average. These counts move charge from anions to cations, so they compare only between sites with like neighbours, and to about 0.03 electron. In our tests an imbalance of under 0.2 electron followed the gradient poorly.", "The gradients are those of the magnetic state, whose order, uneven filling of the orbitals or slight distortion can give a site a gradient or an asymmetry that the structure's symmetry forbids. Where it makes a site's atoms differ, the largest is given. Vzz runs from −2.28 to −2.14 at S. An NQR line leaves out the hyperfine field of that order, which would split it.", "The remaining notes are on the crystal's structure and ground state.", "The ground state's moments on plutonium are the spins alone, without the orbital moments that spin–orbit coupling brings. The real moments on plutonium, and their order, may be quite different, or they may vanish.", "A distortion to a lower symmetry strains the crystal by up to 0.8%, which is averaged out in the structure that is given."]}, "run_times": {"this_property": ["r²SCAN single point with electric field gradients (12 atoms, 384 k-points, spin-polarised): 97 s on 16 vCPUs (Intel Xeon).", "r²SCAN single point (12 atoms, 384 k-points, spin-polarised): 76 s on 16 vCPUs (Intel Xeon).", "Together these used 46 vCPU-minutes."]}}